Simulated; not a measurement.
{"formula": "Mg2SnSiAs4", "space_group": "I-4", "property": "point defect", "of": {"defect": "Si vacancy"}, "method": {"name": "HSE06 supercell at one k-point, with the atoms held where r²SCAN+rVV10 left them after a search in PBEsol, and corrected for its size", "program": "VASP 6.6.1, with our DFT code for the band gap and the permittivities, and pydefect 0.10.1 for the correction"}, "notes": ["Charges from +2 to −4 were calculated, in a supercell of 48 atoms whose images lie 11.0 Å apart. There, at one mean-value k-point, away from Γ, VASP relaxed 38 defect structures with PBEsol, and then, with r²SCAN+rVV10, the best at each charge that the defect held. A relaxation stops, often at its first step in the second functional, once it is predicted to gain under 4 meV more in the first or 8 meV in the second, and that gain is counted. One that runs out of steps may have up to 50 meV left. The size correction (after Kumagai and Oba) uses a static permittivity of 11.3 to 11.8 by axis.", "The remaining notes are on the crystal's structure and ground state.", "The gap in r²SCAN+rVV10 is typically 20 to 30% too narrow, by our tests."], "caution": "Some of these results are doubtful; see the notes after them.", "structure": {"cell": {"a": 5.979, "c": 11.294}, "sites": [["Mg", "2a", 0, 0, 0], ["Mg", "2c", 0, 0.5, 0.25], ["Sn", "2b", 0, 0, 0.5], ["Si", "2d", 0, 0.5, 0.75], ["As", "8g", 0.2297, 0.268, 0.8665]], "relaxed_in": "r²SCAN+rVV10", "starting_structure": "a calculated one from the Open Quantum Materials Database"}, "values": {"host_band_gap_eV": 1.89, "stable_charges": [2, 1, 0, -2], "transition_levels": [{"charges": "+2/+1", "above_valence_band_eV": 0.31, "below_conduction_band_eV": 1.58}, {"charges": "+1/0", "above_valence_band_eV": 0.33, "below_conduction_band_eV": 1.56}, {"charges": "0/-2", "above_valence_band_eV": 1.6, "below_conduction_band_eV": 0.3}]}, "ground_state": {"method": "r²SCAN+rVV10", "program": "our DFT code", "energy_above_hull_meV_per_atom": 3, "magnetic_order": "none"}, "notes_on_the_results": {"notes": ["VASP then ran HSE06 on eight of the defect's structures and on the perfect cell, with the atoms held. Those are the states that were stable in r²SCAN or might become so, and the hybrid hasn't tested any other charge. The valence-band top is the perfect cell's highest level, moved by r²SCAN's step from its k-point to the true top, and the gap of 1.9 eV is HSE06's by our DFT code. These values leave out spin–orbit coupling, which narrows the ground state's gap by 0.06 eV.", "As the Fermi level rises through the gap, the defect's charge goes from +2 to +1, then 0, then −2. (+2/+1) lies 0.31 eV above the valence-band top and 1.58 eV below the conduction-band bottom. (+1/0) lies 0.33 eV above the valence-band top and 1.56 eV below the conduction-band bottom. (0/−2) lies 1.60 eV above the valence-band top and 0.30 eV below the conduction-band bottom. It takes more than one electron at once (negative U), and there the charge −1 lies 0.18 eV higher.", "Counting from the valence-band top, the study from r²SCAN+rVV10's energies, in the same gap, has (+2/+1) at 0.13 eV; (+1/0) at 0.28 eV; (0/−2) at 1.48 eV.", "At a charge of −2, one As atom nearby moves 1.6 Å towards the site, and then has 2 As at 2.45 Å and 2 Mg at 2.73 to 2.88 Å, while one other As atom moves 1.4 Å towards the site, and 4 atoms have between them formed 3 As–As bonds of 2.45 to 2.47 Å. At a charge of 0, one As atom nearby moves 2.2 Å, into the empty site, and then has 3 As at 2.46 Å. At a charge of +1, with one unpaired electron and 48% of the atoms' spin on one Sn and one As, one As atom nearby moves 2.2 Å, into the empty site, and then has 3 As at 2.45 Å. At a charge of +2, one As atom nearby moves 2.1 Å, into the empty site, and then has 3 As at 2.45 Å.", "At a charge of −2 or above, the vacancy's holes can bond the anions around it in many ways. So further starting structures brought those anions together, or moved one towards the empty site. The most promising new structures, if any, were also relaxed in r²SCAN+rVV10, and count where it finds them clearly lower. A still lower one isn't ruled out. That near the conduction-band bottom, and at so high a charge, (0/−2) may not lie in the gap at all, given the error of the correction for the cell's size.", "At a charge of 0, +1 and +2 it has in effect become As on Si's site beside a vacancy of As. No barrier to that change was calculated, so a plain vacancy may persist, with other levels. Only the nearest neighbours are listed, so longer bonds may be left out.", "The charge +1 is stable by only 0.01 eV, which is within this method's error, so it may not be stable at all."], "on_the_method": {"known_error": "This sort of defect wasn't checked systematically, but donors' levels deeper than 0.1 eV were 0.3 eV from measured ones on average, and anion vacancies' 0.5 eV."}}, "run_times": {"this_property": ["Our DFT code, r²SCAN single point, 2 runs (8 atoms): 8 s (4×4×4 k-mesh) and 13 s (200 k-points) on 4 vCPUs (AMD EPYC).", "Our DFT code, r²SCAN single point with band energies, 2 runs (8 atoms, 4×4×4 k-mesh): 10 s (bands at 18 k-points) and 19 s (bands at 62 k-points) on 4 vCPUs (AMD EPYC).", "Our DFT code, HSE06 single point with band energies (8 atoms, 4×4×4 k-mesh, bands at 3 k-points): 59 s on 16 vCPUs (AMD EPYC).", "Our DFT code, r²SCAN single point with band energies (8 atoms, 5×5×5 k-mesh, bands at 4 k-points): 9 s on 4 vCPUs (AMD EPYC).", "Our DFT code, r²SCAN DFPT Γ-point phonons, permittivity and Born charges with their ground state (8 atoms, 75 k-points, 7×7×7 k-mesh for the density and further k-points of its own for the field's response): 69 s on 16 vCPUs (AMD EPYC).", "pydefect, finite-size charge corrections, 50 runs: 2 to 3 s each on 4 vCPUs, summing to 1.9 min.", "Its runs, timed or not, include those on the perfect crystal, and the semilocal search for the defect's structures."]}}